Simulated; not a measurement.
{"formula": "CsAgHfTe3", "space_group": "P2_1/m", "property": "point defect", "of": {"defect": "interstitial Te"}, "method": {"name": "HSE06 supercell at one k-point, with the atoms held where r²SCAN+rVV10 left them after a search in PBEsol, and corrected for its size", "program": "VASP 6.6.1, with our DFT code for the band gap and the permittivities, and pydefect 0.10.1 for the correction"}, "notes": ["Only its likeliest places were calculated, so a lower one may have been missed. Only the nearest neighbours are listed, so longer bonds may be left out.", "The remaining notes are on the crystal's structure and ground state.", "r²SCAN+rVV10 puts Cu's and Ag's filled d levels too high, so such a compound's gap is typically 0.6 to 1.1 eV too narrow, and can close.", "With spin–orbit coupling a gap in r²SCAN+rVV10 is usually too narrow, so it needn't be nearer the real one than the gap without."], "caution": "Some of these results are doubtful; see the notes after them.", "structure": {"cell": {"a": 9.495, "b": 4.231, "c": 10.968, "beta": 113.51}, "sites": [["Cs", "2e", 0.2496, 0.25, 0.2774], ["Ag", "2e", 0.0723, 0.25, 0.6004], ["Hf", "2e", 0.6935, 0.25, 0.1632], ["Te", "2e", 0.1119, 0.25, 0.8663], ["Te", "2e", 0.5338, 0.25, 0.8705], ["Te", "2e", 0.7472, 0.25, 0.4348]], "relaxed_in": "r²SCAN+rVV10", "starting_structure": "a calculated one, made by putting other elements into a structure from the Materials Project or the Crystallography Open Database and relaxing it with the learned potential PET-OMat"}, "values": {"host_band_gap_eV": 0.77, "stable_charges": [0], "further_charges_may_be_stable": true, "transition_levels": []}, "ground_state": {"method": "r²SCAN+rVV10", "program": "our DFT code", "energy_above_hull_meV_per_atom": 0, "magnetic_order": "none"}, "notes_on_the_results": {"notes": ["Charges from 0 to −2 were calculated, in a supercell of 48 atoms whose images lie 11.3 Å apart. There, at one mean-value k-point, away from Γ, VASP relaxed ten defect structures with PBEsol, and then, with r²SCAN+rVV10, the best at each charge that the defect held. A relaxation stops, often at its first step in the second functional, once it is predicted to gain under 4 meV more in the first or 8 meV in the second, and that gain is counted. One that runs out of steps may have up to 50 meV left. The size correction (after Kumagai and Oba) uses a static permittivity of 8 to 24 by axis, from our DFT code's perturbation theory with r²SCAN. That functional gives this crystal a direct gap of only 0.49 eV, so the permittivity is a rough one, from a coarse k-mesh that avoids the points of high symmetry.", "VASP then ran HSE06 on two of the defect's structures and on the perfect cell, with the atoms held. Those are the states that were stable in r²SCAN or might become so, and the hybrid hasn't tested any other charge. The valence-band top is the perfect cell's highest level, moved by r²SCAN's step from its k-point to the true top, and the gap of 0.8 eV is HSE06's by our DFT code. These values leave out spin–orbit coupling, which narrows the ground state's gap by 0.13 eV.", "The defect is neutral at every Fermi level, with no level found in the gap. No positive state was found to be stable in the gap. No negative state was found to be stable in the gap (though the crossing (0/−1) lies only 0.24 eV inside the conduction band).", "Counting from the valence-band top, the study from r²SCAN+rVV10's energies, in the same gap, has no level in the gap.", "At a charge of 0, it has 2 Te at 2.96 to 3.06 Å and 2 Cs at 3.48 Å.", "No run was made at a positive charge, since the search stops where PBEsol shows no level of the defect's own for more holes, so such a state isn't ruled out."], "on_the_method": {"known_error": "This sort of defect wasn't checked systematically, but donors' levels deeper than 0.1 eV were 0.3 eV from measured ones on average, and anion vacancies' 0.5 eV."}}, "run_times": {"this_property": ["Our DFT code, r²SCAN single point (12 atoms, 24 k-points): 13 s on 4 vCPUs (Intel Xeon).", "Our DFT code, r²SCAN single point (12 atoms, 120 k-points): 12 s on 16 vCPUs (Intel Xeon).", "Our DFT code, r²SCAN single point with band energies (12 atoms, 60 k-points, bands at 118 k-points): 37 s on 16 vCPUs (Intel Xeon).", "Our DFT code, r²SCAN single point with band energies, 2 runs (12 atoms): 26 s (48 k-points, bands at 4 k-points) and 41 s (60 k-points, bands at 21 k-points) on 4 vCPUs (Intel Xeon).", "Our DFT code, HSE06 single point, 2 runs (12 atoms, 48 k-points): 2.1 to 2.3 min each on 32 vCPUs (Intel Xeon).", "Our DFT code, r²SCAN DFPT permittivity and Born charges with their ground state (12 atoms, 30 k-points): 3.0 min on 16 vCPUs (AMD EPYC).", "Our DFT code, r²SCAN DFPT Γ-point phonons with their ground state (12 atoms, 30 k-points): 29 min on 16 vCPUs (Intel Xeon).", "pydefect, finite-size charge corrections, 8 runs: 2 to 4 s each on 4 vCPUs (Intel Xeon), summing to 21 s.", "Its runs, timed or not, include those on the perfect crystal, and the semilocal search for the defect's structures."]}}